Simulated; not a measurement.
{"formula": "CdSe", "space_group": "P6_3mc", "property": "a dopant's or impurity's charge states, levels and formation energy", "of": {"defect": "Mo on Cd's site"}, "series": ["Guests on Cd's site in CdSe (P6_3mc)", "Mo on Cd's site in different crystals"], "results": {"r²SCAN+rVV10": {"method": {"name": "r²SCAN+rVV10 supercell at one k-point, searched from several starting structures in PBEsol, corrected for its size, and set against HSE06's band edges, with the energies of the states that are stable or nearly so from a larger supercell of 96 atoms at four k-points", "program": "VASP 6.6.1 for the supercells and the alignment of the band edges, and our DFT code for the host's permittivities, gap in HSE06 and competing phases, with our own scripts for the search, the relaxations and the size correction", "known_error": "As it's run here, against 33 measured levels of 4d and 5d metals on a site (21 in Si or Ge), this method was 0.18 eV off on average, or 14% of the gap (35% at worst), and mostly too high, where guessing mid-gap is 26% off. Any that it didn't find in the gap (5) count as at its edge. That passed our mark. The tests of the method as it's run here weren't blind: the calculation, and our rules for which values count, were refined after results on those cases had been seen, though nothing was fitted to them. Formation energies were checked only for 8 interstitial 3d metals in Si, and were 0.43 eV (16%) from measured ones on average, and mostly too low.", "formation_energies": "They are VASP's, all raised by 0.01 eV, which is our DFT code's difference from it on single points at a charge of +2, each with its own elements. That is because VASP's PAW files here are lighter."}, "values": {"host_band_gap_in_HSE06_eV": 1.58, "stable_charges": [2, 1, 0], "transition_levels": [{"charges": "+2/+1", "above_valence_band_eV": 0.97, "below_conduction_band_eV": 0.61}, {"charges": "+1/0", "above_valence_band_eV": 1.55, "below_conduction_band_eV": 0.03}], "formation_energy_with_fermi_level_at_valence_band_top_eV": {"+4": 1.2, "+3": 0.66, "+2": 0.3, "+1": 1.27, "0": 2.82, "-1": 5.11}, "formation_energy_with_fermi_level_in_mid_gap_eV": 1.88, "growth_for_these_energies": {"favours_the_defect": "most", "chemical_potentials_from_elements_at_0_K_eV": {"Mo": 0.0, "Cd": -0.32}, "in_equilibrium_with": ["elemental Mo", "solid MoSe₂ from the Materials Project"]}, "unpaired_electrons": {"+2": 2, "+1": 3, "0": 4}}, "bader_charges": {"method": "Bader's partition of r²SCAN+rVV10's density in our DFT code, on VASP's structures and spins, in units of e. They are usually much smaller than formal charges.", "by_the_cell's_charge": {"+2": {"guest": 1.31, "atom_that_it_replaces": 0.82, "nearest_neighbours": [{"element": "Se", "count": 4, "mean_charge": -0.75, "in_the_perfect_crystal": -0.82}]}, "+1": {"guest": 1.2, "atom_that_it_replaces": 0.82, "nearest_neighbours": [{"element": "Se", "count": 4, "mean_charge": -0.81, "in_the_perfect_crystal": -0.82}]}, "0": {"guest": 1.01, "atom_that_it_replaces": 0.82, "nearest_neighbours": [{"element": "Se", "count": 4, "mean_charge": -0.85, "in_the_perfect_crystal": -0.82}]}}}, "second_code": {"method": "Our DFT code repeated the stable states in r²SCAN+rVV10 as single points on VASP's structures and spins, with its own PAW files and its own energies of the elements. It then searched each for a lower electronic state, with the spin free and the atoms held. The structures, the band edges, any change in a larger supercell and any hydrogen-like estimate are taken from the first calculation, so those aren't checked.", "levels_above_valence_band": {"(+2/+1)": {"VASP_eV": 0.97, "dft_eV": 0.97, "difference_as_percent_of_the_gap": -0.1}, "(+1/0)": {"VASP_eV": 1.55, "dft_eV": 1.55, "difference_as_percent_of_the_gap": -0.1}}, "formation_energy_from_the_elements_in_mid_gap": {"VASP_eV": 2.19, "dft_eV": 2.21, "difference_as_percent": 0.6}, "search_by_charge": {"+2": "It found no state more than 0.05 eV lower.", "+1": "It found no state more than 0.05 eV lower.", "0": "It found no state more than 0.05 eV lower."}}}, "HSE06": {"method": {"name": "HSE06 supercell at one k-point, with the atoms relaxed from where r²SCAN+rVV10 left them after a search in PBEsol, and corrected for its size, with r²SCAN+rVV10's changes of energy in a larger supercell of 96 atoms at four k-points", "program": "Our DFT code, after the semilocal runs in VASP 6.6.1, with our own scripts for the search, the relaxations and the size correction", "known_error": "As it's run here, against 33 measured levels of 4d and 5d metals on a site (21 in Si or Ge), this method was 0.12 eV off on average, or 10% of the gap (32% at worst), and mostly too high, where guessing mid-gap is 26% off. Any that it didn't find in the gap (6) count as at its edge. That passed our mark. The tests of the method as it's run here weren't blind: the calculation, and our rules for which values count, were refined after results on those cases had been seen, though nothing was fitted to them."}, "values": {"host_band_gap_eV": 1.58, "stable_charges": [2, 1, 0], "transition_levels": [{"charges": "+2/+1", "above_valence_band_eV": 0.86, "below_conduction_band_eV": 0.72}, {"charges": "+1/0", "above_valence_band_eV": 1.45, "below_conduction_band_eV": 0.14}], "capture_of_a_carrier": {"check_of_the_relaxation_energy": {"method": "r²SCAN+rVV10 in VASP, on its own structures, corrected for each cell's size", "in_the_first_supercell_at_one_k_point_eV": 0.38, "in_96_atoms_with_four_k_points_eV": 0.43}, "charge_before": 1, "captures": "hole", "zero_phonon_line_eV": 0.86, "relaxation_energy_eV": 0.44, "mean_phonon_energy_meV": 21, "huang_rhys_factor": 21.0, "classical_barrier_to_nonradiative_capture_eV": 0.1, "emission_peak_if_radiative_eV": 0.42, "emission_width_at_300_K_eV": 0.37}}}, "DD-RSH-CAM": {"method": {"name": "DD-RSH-CAM supercell at one k-point, with the atoms relaxed from where r²SCAN+rVV10 left them after a search in PBEsol, and corrected for its size, with r²SCAN+rVV10's changes of energy in a larger supercell of 96 atoms at four k-points", "program": "Our DFT code, after the semilocal runs in VASP 6.6.1, with our own scripts for the search, the relaxations and the size correction", "known_error": "As it's run here, against 31 measured levels of 4d and 5d metals on a site (21 in Si or Ge), this method was 0.17 eV off on average, or 13% of the gap (32% at worst), and mostly too high, where guessing mid-gap is 25% off. Any that it didn't find in the gap (6) count as at its edge. That passed our mark. It gave no value for 2 more. The tests of the method as it's run here weren't blind: the calculation, and our rules for which values count, were refined after results on those cases had been seen, though nothing was fitted to them."}, "values": {"host_band_gap_eV": 2.1, "stable_charges": [2, 1, 0], "transition_levels": [{"charges": "+2/+1", "above_valence_band_eV": 0.98, "below_conduction_band_eV": 1.13}, {"charges": "+1/0", "above_valence_band_eV": 1.63, "below_conduction_band_eV": 0.47}], "capture_of_a_carrier": {"charge_before": 2, "captures": "electron", "zero_phonon_line_eV": 1.13, "relaxation_energy_eV": 0.5, "mean_phonon_energy_meV": 22, "huang_rhys_factor": 22.9, "classical_barrier_to_nonradiative_capture_eV": 0.19, "emission_peak_if_radiative_eV": 0.63, "emission_width_at_300_K_eV": 0.39}}}}, "formation_energy_from_the_elements_in_mid_gap": {"about": "The guest comes from its element at 0 K, and any atom that it replaces returns to its own, so no compound limits their chemical potentials. The Fermi level is in the middle of HSE06's gap, and each method has its own lowest charge there. The elements have r²SCAN's structures and magnetic orders in each method, but for weak moments and moves worth under 0.05 eV, and any change that r²SCAN found in a larger supercell is added in each. Unless it's noted otherwise, the r²SCAN and rev-vdW-DF2 values are VASP's, shifted by our DFT code's difference from it on single points in r²SCAN. The HSE06 value comes from the same code and supercells as its levels, with no dispersion forces. The rev-vdW-DF2 value comes from single points in VASP on r²SCAN's structures and spins, at each charge within 0.5 eV of the lowest in r²SCAN. HSE06's and rev-vdW-DF2's formation energies haven't been checked against measurements. HSE06's value rests on elemental Mo, and a hybrid is poorly suited to a metal with partly filled d bands.", "r²SCAN+rVV10": {"program": "VASP, shifted towards our DFT code", "charge": 2, "energy_eV": 2.21}, "HSE06": {"program": "our DFT code", "charge": 2, "energy_eV": 2.12, "by_charge_with_fermi_level_at_valence_band_top_eV": {"+2": 0.54, "+1": 1.4, "0": 2.85}}, "rev-vdW-DF2": {"program": "VASP, shifted towards our DFT code", "charge": 2, "energy_eV": 2.27}, "agreement": {"on_the_sign": "they agree", "spread_eV": 0.15, "spread_as_percent_of_the_mean_size": 7}}, "explaining_quantities": {"about": "These are for the first supercell, and the charges that came out stable, except those whose energy is only an estimate. Each functional relaxes from the last one's structure, and stops once it's predicted to gain under 8 meV more (16 in r²SCAN, after its first step), so distances may be a few hundredths of an Å off its own minimum, or still the last one's. One k-point can split bonds that should be equal, by as much as 6% for a soft centre in a narrow gap, and so a splitting of that size doesn't show a real distortion. A guest's move off its site may be false too. Orbitals are Kohn–Sham ones at the supercell's one k-point, which misses the band edges, and count from that functional's own valence-band top with no correction for the cell's charge, so they aren't transition levels. The nearest atoms needn't all be bonded.", "host_band_edges_on_r²SCAN+rVV10's_structure_with_the_mean_potentials_aligned": {"r²SCAN+rVV10": {"valence_band_top_eV": 0.0, "conduction_band_bottom_eV": 1.07}, "HSE06": {"valence_band_top_eV": -0.29, "conduction_band_bottom_eV": 1.3}}, "host_static_permittivity_in_r²SCAN_principal_values": [9.4, 9.4, 9.9], "r²SCAN+rVV10": {"moments_and_shares": "within VASP's atomic spheres", "nearest_atoms_of_the_replaced_atom_Å": {"Se": [2.64, 2.64, 2.64, 2.65]}, "by_charge": {"+2": {"nearest_atoms_Å": {"Se": [2.45, 2.45, 2.45, 2.46]}, "guest_off_its_site_Å": 0.02, "largest_move_of_a_host_atom_Å": 0.2, "the_cell's_moment_μB": 2, "moment_on_the_guest_μB": 1.65, "highest_filled_orbital": {"eV": -0.09, "percent_on_the_guest": 48}, "lowest_empty_orbital": {"eV": 1.26, "percent_on_the_guest": 60}}, "+1": {"nearest_atoms_Å": {"Se": [2.51, 2.51, 2.53, 2.54]}, "guest_off_its_site_Å": 0.13, "largest_move_of_a_host_atom_Å": 0.23, "the_cell's_moment_μB": 3, "moment_on_the_guest_μB": 2.37, "highest_filled_orbital": {"eV": 0.86, "percent_on_the_guest": 62}, "lowest_empty_orbital": {"eV": 1.57, "percent_on_the_guest": 68}}, "0": {"nearest_atoms_Å": {"Se": [2.58, 2.58, 2.58, 2.6]}, "guest_off_its_site_Å": 0.07, "largest_move_of_a_host_atom_Å": 0.17, "the_cell's_moment_μB": 4, "moment_on_the_guest_μB": 3.05, "highest_filled_orbital": {"eV": 1.33, "percent_on_the_guest": 69}, "lowest_empty_orbital": {"eV": 1.9, "percent_on_the_guest": 70}}}}, "HSE06": {"moments_and_shares": "Hirshfeld's and Voronoi's, in our DFT code", "nearest_atoms_of_the_replaced_atom_Å": {"Se": [2.64, 2.64, 2.64, 2.65]}, "by_charge": {"+2": {"nearest_atoms_Å": {"Se": [2.43, 2.43, 2.43, 2.44]}, "guest_off_its_site_Å": 0.02, "largest_move_of_a_host_atom_Å": 0.22, "the_cell's_moment_μB": 2, "moment_on_the_guest_μB": 1.62, "highest_filled_orbital": {"eV": -0.21, "percent_on_the_guest": 23}, "lowest_empty_orbital": {"eV": 1.83, "percent_on_the_guest": 42}}, "+1": {"no_atom_moved_in_this_functional": true, "nearest_atoms_Å": {"Se": [2.51, 2.51, 2.53, 2.54]}, "guest_off_its_site_Å": 0.13, "largest_move_of_a_host_atom_Å": 0.23, "the_cell's_moment_μB": 3, "moment_on_the_guest_μB": 2.45, "highest_filled_orbital": {"eV": 0.68, "percent_on_the_guest": 44}, "lowest_empty_orbital": {"eV": 2.16, "percent_on_the_guest": 54}}, "0": {"nearest_atoms_Å": {"Se": [2.59, 2.6, 2.6, 2.62]}, "guest_off_its_site_Å": 0.07, "largest_move_of_a_host_atom_Å": 0.17, "the_cell's_moment_μB": 4, "moment_on_the_guest_μB": 3.27, "highest_filled_orbital": {"eV": 1.12, "percent_on_the_guest": 53}, "lowest_empty_orbital": {"eV": 2.59, "percent_on_the_guest": 53}}}}, "DD-RSH-CAM": {"moments_and_shares": "Hirshfeld's and Voronoi's, in our DFT code", "nearest_atoms_of_the_replaced_atom_Å": {"Se": [2.64, 2.64, 2.64, 2.65]}, "by_charge": {"+2": {"nearest_atoms_Å": {"Se": [2.42, 2.42, 2.43, 2.43]}, "guest_off_its_site_Å": 0.02, "largest_move_of_a_host_atom_Å": 0.23, "the_cell's_moment_μB": 2, "moment_on_the_guest_μB": 1.69, "highest_filled_orbital": {"eV": -0.31, "percent_on_the_guest": 8}, "lowest_empty_orbital": {"eV": 2.29, "percent_on_the_guest": 42}}, "+1": {"nearest_atoms_Å": {"Se": [2.51, 2.51, 2.52, 2.54]}, "guest_off_its_site_Å": 0.15, "largest_move_of_a_host_atom_Å": 0.25, "the_cell's_moment_μB": 3, "moment_on_the_guest_μB": 2.52, "highest_filled_orbital": {"eV": 0.48, "percent_on_the_guest": 39}, "lowest_empty_orbital": {"eV": 2.65, "percent_on_the_guest": 53}}, "0": {"nearest_atoms_Å": {"Se": [2.6, 2.61, 2.61, 2.63]}, "guest_off_its_site_Å": 0.07, "largest_move_of_a_host_atom_Å": 0.16, "the_cell's_moment_μB": 4, "moment_on_the_guest_μB": 3.35, "highest_filled_orbital": {"eV": 0.97, "percent_on_the_guest": 49}, "lowest_empty_orbital": {"eV": 3.15, "percent_on_the_guest": 50}}}}}, "structure": {"host": {"relaxed_in": "r²SCAN+rVV10", "relaxed_by": "our DFT code", "cell": {"a": 4.316, "c": 7.043}, "sites": [["Cd", "2b", "1/3", "2/3", 0], ["Se", "2b", "1/3", "2/3", 0.3757]], "starting_structure": "a measured one from the Crystallography Open Database"}, "defect_in_r²SCAN+rVV10": {"supercell_vectors_Å": [[8.633, 0.0, -7.043], [-4.316, 7.476, -7.043], [4.316, 7.476, 7.043]], "the_16_nearest_atoms_from_the_guest_by_charge_Å": {"+2": [["Se", 2.01, -1.16, -0.79], ["Se", 0.02, 2.32, -0.8], ["Se", -2.01, -1.16, -0.8], ["Se", 0.02, 0.0, 2.46], ["Cd", -2.13, -1.23, -3.57], ["Cd", 0.03, 2.46, -3.56], ["Cd", 2.15, -1.24, -3.56], ["Cd", -2.18, -1.28, 3.53], ["Cd", -4.35, 0.04, 0.07], ["Cd", -0.01, 2.55, 3.52], ["Cd", -2.13, -3.8, 0.01], ["Cd", -2.21, 3.76, 0.01], ["Cd", 2.24, -1.26, 3.53], ["Cd", 2.24, 3.75, 0.07], ["Cd", 2.15, -3.8, 0.07], ["Cd", 4.37, 0.05, 0.02]], "+1": [["Se", -2.09, -1.2, -0.71], ["Se", -0.09, 0.0, 2.51], ["Se", -0.18, 2.43, -0.68], ["Se", 2.0, -1.38, -0.74], ["Cd", -0.08, 2.44, -3.39], ["Cd", 4.23, -0.05, 0.07], ["Cd", 2.07, -1.31, -3.45], ["Cd", 2.08, 3.7, 0.15], ["Cd", -2.21, -1.26, -3.43], ["Cd", 2.07, -1.27, 3.55], ["Se", -0.06, -0.03, -4.31], ["Cd", -0.11, 2.48, 3.59], ["Cd", -4.39, -0.02, 0.13], ["Cd", -2.22, -3.8, 0.07], ["Cd", -2.24, -1.29, 3.58], ["Cd", 2.09, -3.92, 0.14]], "0": [["Se", -0.08, 2.43, -0.84], ["Se", -2.08, -1.14, -1.02], ["Se", 0.18, 0.11, 2.57], ["Se", 2.12, -1.25, -0.83], ["Cd", -2.03, -1.14, 3.42], ["Cd", -2.1, -3.64, -0.08], ["Cd", -4.27, 0.03, -0.04], ["Cd", 2.13, 3.7, -0.03], ["Cd", 2.21, -1.22, -3.49], ["Cd", 0.03, 2.51, -3.51], ["Cd", 4.34, 0.0, -0.04], ["Cd", 2.27, -1.21, 3.52], ["Cd", 2.22, -3.77, -0.02], ["Cd", 0.05, 2.58, 3.54], ["Cd", -2.19, 3.8, -0.02], ["Cd", -2.13, -1.19, -3.67]]}}}, "notes": {"on all the methods": ["Charges from +4 to −2 were calculated, in a supercell of 48 atoms whose images lie 11.1 Å apart. There, at one mean-value k-point, away from Γ, VASP relaxed 66 defect structures with PBEsol, and then, with r²SCAN+rVV10, the best at each charge that the defect held. A relaxation stops, often at its first step in the second functional, once it is predicted to gain under 4 meV more in the first or 8 meV in the second (16 after its first step), and that gain is counted. One that runs out of steps may have up to 50 meV left. The size correction (after Kumagai and Oba) uses a static permittivity of 9.4 to 10.0 by axis. Of the structures in PBEsol, 32 began from random distortions, at charges of +3, +2, +1 and 0. Where PBEsol left other forms near the best there, the lowest few were relaxed in r²SCAN+rVV10 too. That stage found no clearly lower state that is counted. Since the first supercell's size can decide between close structures, one more of them, at a charge of 0, was relaxed in r²SCAN+rVV10 in a larger one too. No clearly lower state came of that. Afterwards the best structure was relaxed again in r²SCAN+rVV10 with another net moment: 3 μB at −1 and 5 μB at −1. Such starting structures were picked by the spins that a hybrid or a second code had found in a first pass, by close d orbitals, or by the next charge's new spin. That gave a lower state, in the first supercell by 0.84 eV at −1 (from 1 to 5 μB). With 3 μB at −1 it came to no usable end.", "Only the nearest neighbours are listed, so longer bonds may be left out.", "Every value leaves out spin–orbit coupling, which in r²SCAN+rVV10 narrows the host's gap by 0.12 eV (11%).", "The host was relaxed with its symmetry kept. On a coarser k-mesh that both codes took, VASP's gap with the supercell's PAW files differs from our DFT code's in HSE06 by −0.005 eV (−0.3%), and in DD-RSH-CAM by +0.011 eV (+0.5%).", "DD-RSH-CAM's share of exact exchange comes from the electronic permittivity in r²SCAN, and wasn't made self-consistent. Fitted to the screening in the random-phase approximation on r²SCAN's bands, its inverse range is 1.19 Å⁻¹.", "The search can still miss a lower structure. In 91 settled defects of a random sample, twelve further random starting structures at each charge that they held lowered the least energy at some Fermi level by over 0.1 eV in 11, in r²SCAN's first supercell. The median of those falls was 0.4 eV (17% of the gap), and the largest 1.9 eV. Counting unstable charges too, 27 of 424 states fell by over 0.1 eV. This record's values include no such further random structures.", "To scale any error here, 0.1 eV is 6.3% of this crystal's gap in HSE06. The tests and other runs of ours that the methods' notes cite mostly used earlier builds of the programs."], "on r²SCAN+rVV10": ["Aligned by the mean electrostatic potential, HSE06's valence-band top lies 0.29 eV below r²SCAN+rVV10's, and its conduction-band bottom 0.22 eV above r²SCAN+rVV10's, whose gap is 1.07 eV with the supercell's settings. Unless it is said below, a deep level stays put while those edges move, so its depth changes by that edge's shift.", "With r²SCAN+rVV10, VASP also relaxed the states that are stable or nearly so in a larger supercell, of 96 atoms whose images lie 14.1 Å apart, and corrected them likewise. That changed their energies by +0.02 eV at +2, +0.06 eV at +1 and +0.02 eV at 0. In that cell they and the perfect crystal were last relaxed with four k-points in place of one, which by itself changed their energies by up to 0.04 eV. The results include those changes, while the structures and the relaxation that follows a capture are the first cell's. Any other charge takes the change of the nearest one that was repeated. Counting from the valence-band top, the first cell alone gave (+2/+1) at 0.93 eV; (+1/0) not settled.", "At a charge of +2, with two unpaired electrons and 92% of the atoms' spin on one Mo, it has 4 Se at 2.45 Å, where Cd had 4 Se at 2.64 Å. At a charge of +1, with three unpaired electrons and 91% of the atoms' spin on one Mo, it has 4 Se at 2.51 to 2.54 Å, where Cd had 4 Se at 2.64 Å. At a charge of 0, with four unpaired electrons and 92% of the atoms' spin on one Mo, it has 4 Se at 2.58 Å, where Cd had 4 Se at 2.64 Å.", "At a charge of +1 the defect can capture a hole from the valence-band top, which frees 0.97 eV. The atoms then move, by 4.1 amu^½ Å in mass-weighted distance, and give 0.38 eV to phonons, so the emission peaks at 0.59 eV. Of that relaxation, 0.10 eV is the correction for the cell's size, mostly for the ions' polarisation beyond it. The motion and its forces are only those within the cell. By the forces that set off that motion, the phonons' mean energy is 21 meV, and so the Huang–Rhys factor is 18. That makes the band 0.21 eV wide at half its height in the cold, and 0.34 eV at 300 K. The two states' parabolas cross 0.22 eV up, which is the classical barrier to capture without light. Any error in HSE06's gap passes into these energies. Stiff modes rule the phonons' mean energy, so the Huang–Rhys factor is a lower bound. This isn't the light of a transition within Mo's own d or f shells, which wasn't calculated. In our tests of an earlier version of this method in GaN, emission peaks were 0.15 to 0.9 eV too low, or 4 to 26% of its gap.", "Where Mo has a partly filled d or f shell, its levels are less sure, since r²SCAN misplaces such a shell.", "With the Fermi level at the valence-band top, the formation energy is 8.83 eV at a charge of −2. By these runs that charge is never stable, and in a larger cell the defect may not keep it.", "The size correction reaches 2.8 eV in the first supercell, so the energy at a charge of +4 and +3 is less sure.", "The chemical potentials rest on energies at 0 K in r²SCAN+rVV10, by our DFT code, of the elements, the host and any competing phases, each relaxed within its symmetry and searched for lower magnetic states in small cells. Those phases were picked from lists of known and predicted crystals by earlier calculations and learned potentials' estimates, so one may have been missed. Unmeasured cells that seem to be only the host with a little of the guest weren't counted."], "on HSE06": ["Our DFT code then relaxed the perfect cell and eight of the defect's structures in HSE06, on the same lattice but without dispersion forces. The perfect cell's atoms hardly moved. The valence-band top and the gap of 1.58 eV are HSE06's by our DFT code for the crystal's own cell, whose atoms were relaxed likewise, but on a k-mesh and with its symmetry kept. That hardly changed the gap.", "At each structure's end our DFT code searched for a lower electronic state, with the net spin free. The atoms were held in that search, so it can miss a state that is lower only once they have moved. For the states that count it found none more than 0.03 eV lower.", "With r²SCAN+rVV10, VASP also relaxed the states that are stable or nearly so in a larger supercell, of 96 atoms whose images lie 14.1 Å apart, and corrected them likewise. That changed their energies by +0.02 eV at +2, +0.06 eV at +1 and +0.02 eV at 0. In that cell they and the perfect crystal were last relaxed with four k-points in place of one, which by itself changed their energies by up to 0.04 eV. HSE06 wasn't run in that cell, and its energies at those charges are given the same changes. Any other charge takes the change of the nearest one that was repeated.", "As the Fermi level rises through the gap, the defect's charge goes from +2 to +1, then 0. (+2/+1) lies 0.86 eV above the valence-band top and 0.72 eV below the conduction-band bottom. (+1/0) lies 1.45 eV above the valence-band top and 0.14 eV below the conduction-band bottom. No negative state was found to be stable in the gap.", "Counting from the valence-band top, the study from r²SCAN+rVV10's energies, in the same gap, has (+2/+1) at 0.97 eV; (+1/0) at 1.55 eV.", "At a charge of +2, with two unpaired electrons and 81% of the atoms' spin on one Mo, it has 4 Se at 2.43 Å, where Cd had 4 Se at 2.64 Å. At a charge of +1, with three unpaired electrons and 82% of the atoms' spin on one Mo, it has 4 Se at 2.51 to 2.54 Å, where Cd had 4 Se at 2.64 Å. At a charge of 0, with four unpaired electrons and 82% of the atoms' spin on one Mo, it has 4 Se at 2.59 to 2.62 Å, where Cd had 4 Se at 2.64 Å.", "In HSE06 some of the charge is in a band at a charge of −2, so that state is left out.", "The defect's own relaxation in HSE06 gained 0.03 eV at +4, 0.02 eV at +3, 0.01 eV at +2, 0.00 eV at +1, 0.01 eV at 0 and 0.04 eV at −1.", "At a charge of +1 the defect can capture a hole from the valence-band top, which frees 0.86 eV. The atoms then move, by 4.2 amu^½ Å in mass-weighted distance, and give 0.44 eV to phonons, so the emission peaks at 0.42 eV. Of that relaxation, 0.11 eV is the correction for the cell's size, mostly for the ions' polarisation beyond it. The motion and its forces are only those within the cell. By the forces that set off that motion, the phonons' mean energy is 21 meV, and so the Huang–Rhys factor is 21. That makes the band 0.23 eV wide at half its height in the cold, and 0.37 eV at 300 K. The two states' parabolas cross 0.10 eV up, which is the classical barrier to capture without light. Any error in HSE06's gap passes into these energies. Stiff modes rule the phonons' mean energy, so the Huang–Rhys factor is a lower bound. This isn't the light of a transition within Mo's own d or f shells, which wasn't calculated. This hybrid's light, as it's calculated here, wasn't checked against measurement.", "Where Mo has a partly filled d or f shell, its levels are less sure, since its starting structures and spins come from semilocal functionals, and a hybrid too can misplace such a shell."], "on DD-RSH-CAM": ["Our DFT code then relaxed the perfect cell and eight of the defect's structures in DD-RSH-CAM, on the same lattice but without dispersion forces. The perfect cell's atoms hardly moved. The valence-band top and the gap of 2.10 eV are DD-RSH-CAM's by our DFT code for the crystal's own cell, whose atoms were relaxed likewise, but on a k-mesh and with its symmetry kept. That hardly changed the gap. DD-RSH-CAM's share of exact exchange falls from 100% at short range to 16% at long range, which is the inverse of the crystal's electronic permittivity, and is half way between at 0.4 Å.", "At each structure's end our DFT code searched for a lower electronic state, with the net spin free. The atoms were held in that search, so it can miss a state that is lower only once they have moved. For the states that count it found none more than 0.03 eV lower.", "With r²SCAN+rVV10, VASP also relaxed the states that are stable or nearly so in a larger supercell, of 96 atoms whose images lie 14.1 Å apart, and corrected them likewise. That changed their energies by +0.02 eV at +2, +0.06 eV at +1 and +0.02 eV at 0. In that cell they and the perfect crystal were last relaxed with four k-points in place of one, which by itself changed their energies by up to 0.04 eV. DD-RSH-CAM wasn't run in that cell, and its energies at those charges are given the same changes. Any other charge takes the change of the nearest one that was repeated.", "As the Fermi level rises through the gap, the defect's charge goes from +2 to +1, then 0. (+2/+1) lies 0.98 eV above the valence-band top and 1.13 eV below the conduction-band bottom. (+1/0) lies 1.63 eV above the valence-band top and 0.47 eV below the conduction-band bottom. No negative state was found to be stable in the gap.", "Counting from the valence-band top, the study from r²SCAN+rVV10's energies, in HSE06's gap of 1.6 eV, has (+2/+1) at 0.97 eV; (+1/0) at 1.55 eV. That puts (+2/+1) 0.61 eV and (+1/0) 0.03 eV below HSE06's conduction-band bottom.", "At a charge of +2, with two unpaired electrons and 84% of the atoms' spin on one Mo, it has 4 Se at 2.43 Å, where Cd had 4 Se at 2.64 Å. At a charge of +1, with three unpaired electrons and 84% of the atoms' spin on one Mo, it has 4 Se at 2.51 to 2.54 Å, where Cd had 4 Se at 2.64 Å. At a charge of 0, with four unpaired electrons and 84% of the atoms' spin on one Mo, it has 4 Se at 2.60 to 2.63 Å, where Cd had 4 Se at 2.64 Å.", "In DD-RSH-CAM some of the charge is in a band at a charge of −2, so that state is left out.", "The defect's own relaxation in DD-RSH-CAM gained 0.05 eV at +4, 0.02 eV at +3, 0.01 eV at +2, 0.01 eV at +1, 0.02 eV at 0 and 0.07 eV at −1.", "At a charge of +2 the defect can capture an electron from the conduction-band bottom, which frees 1.13 eV. The atoms then move, by 4.7 amu^½ Å in mass-weighted distance, and give 0.50 eV to phonons, so the emission peaks at 0.63 eV. Of that relaxation, 0.08 eV is the correction for the cell's size, mostly for the ions' polarisation beyond it. The motion and its forces are only those within the cell. By the forces that set off that motion, the phonons' mean energy is 22 meV, and so the Huang–Rhys factor is 23. That makes the band 0.25 eV wide at half its height in the cold, and 0.39 eV at 300 K. The two states' parabolas cross 0.19 eV up, which is the classical barrier to capture without light. Any error in DD-RSH-CAM's gap passes into these energies. Stiff modes rule the phonons' mean energy, so the Huang–Rhys factor is a lower bound. This isn't the light of a transition within Mo's own d or f shells, which wasn't calculated. This hybrid's light, as it's calculated here, wasn't checked against measurement. This capture's relaxation rests on one k-point in the first supercell, and has no usable check on more. ", "Where Mo has a partly filled d or f shell, its levels are less sure, since its starting structures and spins come from semilocal functionals, and a hybrid too can misplace such a shell."]}, "run_times": ["HSE06 single point, with a search for lower states, in our DFT code, 2 runs (48 atoms): 189 to 356 s each on 8 vCPUs (AMD EPYC).", "HSE06 relaxation, with a search for lower states, in our DFT code, 9 runs (48 atoms): 92 to 2,792 s each on 8 vCPUs (AMD EPYC, Intel Xeon).", "HSE06 band edges of the host in our DFT code (4 atoms): 6 s on 16 vCPUs (AMD EPYC).", "HSE06 relaxation of the host's own cell in our DFT code (4 atoms): 55 s on 8 vCPUs (Intel Xeon).", "DD-RSH-CAM single point, with a search for lower states, in our DFT code, 2 runs (48 atoms): 236 to 1,304 s each on 8 vCPUs (AMD EPYC, Intel Xeon).", "DD-RSH-CAM relaxation, with a search for lower states, in our DFT code, 9 runs (48 atoms): 107 to 3,020 s each on 8 vCPUs (AMD EPYC, Intel Xeon).", "DD-RSH-CAM band edges of the host in our DFT code (4 atoms): 9 s on 16 vCPUs (AMD EPYC).", "DD-RSH-CAM relaxation of the host's own cell in our DFT code (4 atoms): 51 s on 8 vCPUs (Intel Xeon).", "HSE06 single point of a reference in our DFT code, 2 runs (1 to 2 atoms): 11 to 17 s each on 8 vCPUs (AMD EPYC).", "r²SCAN+rVV10 single point, with a search for lower states, in our DFT code, 4 runs (48 atoms): 43 to 203 s each on 8 vCPUs (AMD EPYC, Intel Xeon).", "r²SCAN+rVV10 single point of a reference in our DFT code, 2 runs (1 to 2 atoms): 4 s each on 8 vCPUs (AMD EPYC)."]}